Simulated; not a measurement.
{"formula": "CeCoAl", "space_group": "C2/m", "property": "optical response and colour of a metal", "method": {"name": "r²SCAN", "program": "dft", "known_error": "In our tests on 21 metals, its reflectance near 633 nm missed the measured one by 4 percentage points in the median, but by 19 to 28 in copper, TiN and AuAl₂, and in an earlier test by 38 in VN."}, "notes": ["The spectrum is that of independent particles, without local fields or spin–orbit coupling. The free electrons' damping isn't calculated, but taken as 0.1 eV. The transitions between bands are smeared by 0.1 eV, and their lifetimes, which would smooth peaks and dips, are left out.", "A reflectance is a flat surface's at normal incidence, and the colour is that of its mirror reflection in daylight. They and ε are means over polarisations. The film is free-standing and has that mean ε, and the sunlight is AM1.5G. The sphere is far smaller than the wavelength, and a value for a range is a mean over photon energy.", "Correlation, which makes the electrons of a narrow f band heavier, is left out, so the real plasma energies are probably lower. r²SCAN misplaces the f levels of Ce, so the transitions from or to them are unreliable.", "The lowest plasmon is taken as the first energy at which ε₁ rises through zero with an ε₂ under 2, or under 5 if that zero is sharp. The strongest peak of energy loss can lie far higher. Over 8 eV ε₁ often grazes zero, so the plasmon can be many eV wide, and another zero could have counted. Its energy hasn't been tested against measurement.", "The remaining notes are on the crystal's structure and ground state.", "r²SCAN leaves the 4f electron of trivalent Ce at the Fermi level, which can make an insulator a metal. A partly filled 4f shell has several states in r²SCAN, and a calculation can end in one that is up to 0.1 eV per atom above the lowest."], "caution": "The crystal's structure or ground state is in some doubt; see the notes after the results.", "structure": {"cell": {"a": 11.315, "b": 4.468, "c": 4.678, "beta": 110.86}, "sites": [["Ce", "4i", 0.1316, 0, 0.3602], ["Co", "4i", 0.1851, 0, 0.8419], ["Al", "4i", 0.4154, 0, 0.1689]], "relaxed_in": "r²SCAN", "starting_structure": "a calculated one from the Materials Project"}, "values": {"unscreened_plasma_energy_of_free_electrons_eV": 1.89, "least_unscreened_plasma_energy_over_polarisations_eV": 1.71, "polarisation_of_plasmon_and_onset": "in the direction in which the crystal conducts best", "lowest_plasmon_eV": 15.82, "interband_onset_eV": null, "reflectance_percent": {"450 nm": 46, "550 nm": 50, "633 nm": 50, "650 nm": 50}, "permittivity_at_633_nm": {"ε1": 8.3, "ε2": 20}, "interband_ε2": {"0.5 eV": 36, "0.75 eV": 33, "1 eV": 33, "1.25 eV": 28, "1.5 eV": 24, "2 eV": 21, "3 eV": 18, "5 eV": 9.7}, "colour_CIELAB": {"L*": 76, "a*": -1, "b*": 3, "C*": 3}, "sunlight_absorbed_by_an_opaque_piece_percent": 48, "daylight_through_a_10_nm_film_percent": 22, "width_of_hyperbolic_range_eV": 0.0, "absorption_of_a_small_sphere_in_water_um2_per_um3": {"400 to 700 nm": 13, "700 to 1350 nm": 4.7}, "mean_interband_ε2_from_800_to_2500_nm": 30}, "ground_state": {"method": "r²SCAN", "program": "dft", "energy_above_hull_meV_per_atom": 0, "magnetic_order": "none"}, "notes_on_the_results": {"notes": ["The free electrons' plasma energy is 1.89 eV (2.2 nearly perpendicular to the ab plane, 1.7 along b and 1.7 at 5° from a). The plasmon is given for light polarised in the direction in which the crystal conducts best. That polarisation's ε₁ first rises through zero at 0.31 eV, but with an ε₂ of 73 that is too damped to count as a plasmon. The lowest zero that is sharp, or has little loss, is the plasmon at 15.82 eV.", "For light polarised in the direction in which the crystal conducts best, the ε₂ of the transitions between bands is already over 1 at 0.3 eV, the lowest energy that is looked at, so no onset is given. A clear window, in which it stays under 1 just above the plasmon, is looked for only where the plasmon lies under 5 eV.", "At 633 nm, depending on the polarisation, the reflectance runs from 47 to 53%, a contrast of 6 points.", "The absorption of a small sphere of it in water has no strong, clear peak between 0.5 and 5 eV, but rises to 53 μm² per μm³ by 5 eV. The sphere's plasmon needs ε₁ near −3.5 and a small ε₂.", "From 3.32 eV to 4.80 eV, ε₁ is negative for one polarisation and positive for another. But to count as hyperbolic it has to be larger in size than ε₂ in both, and no such range is 0.05 eV wide. Within that stretch it comes nearest at 3.72 eV, where ε is −5.4 + 24i nearly perpendicular to the ab plane and 1.4 + 10i along b.", "The remaining notes are on the crystal's structure and ground state.", "Learned potentials relaxed some other structures of this formula and put them higher, and DFT didn't calculate them, so one may still be lower."]}, "run_times": {"this_property": ["r²SCAN single point with independent-particle optics (6 atoms, 576 k-points, 67 empty bands): 30 min on 4 vCPUs (AMD EPYC)."]}}